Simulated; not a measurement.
{"formula": "Nd3Cu4Sn4", "space_group": "Immm", "property": "orbital make-up of the electronic states", "method": {"name": "r²SCAN, with Löwdin's projections of the states", "program": "our DFT code", "known_error": "In our tests on 61 crystals, our DFT code and VASP agreed within 0.05 eV on a centre and 1 point on a share nine times in ten, but another choice of orbitals often changes a share by 10 to 60% of itself, and typically moves a centre by 0.1 eV, or by 0.3 for an early metal's d and 0.7 for a metal's p."}, "notes": ["Our DFT code projects the states on free atoms' orbitals, made orthogonal by Löwdin's method, and our own script averages over energy, so counts and shares are approximate.", "A shell's centre is the mean energy of the middle 80% of its filled states, over all its element's atoms, and its marks are the means around their 10% and 90% points. Its count includes its share of the bonds, so a formally empty shell has one too.", "Energies are from the Fermi level, and states are counted down to −12 eV, or −17 for Nd 5d, Sn 5s and Sn 5p. A shell may have gaps between its marks, so its centre is a mean and needn't be a level. Weight in a distant band can pull a mark far out, and the centre too.", "Densities of states are of both spins, and are converged to about 5%, except beside narrow peaks and in dips. Those at the Fermi level are averaged over about 0.1 eV, so beside a steep edge they take in its tail.", "The rest of the states lies in shells that aren't named, such as most elements' outer s, or in no orbital, as between the atoms. Most metals' empty p shells aren't projected on, so their neighbours' counts and shares take in part of that weight.", "The d shell of Nd is wide enough to take in part of the neighbours' states, so its weight in the filled states and at the Fermi level can be too high.", "These states are calculated without spin–orbit coupling, which would split Sn 5p.", "The remaining notes are on the crystal's structure and ground state.", "Nd is calculated as trivalent, with its 4f electrons held in the core, so their moment and levels are left out. Its PAW file is pslibrary's, regenerated with an added f projector that was set by agreement with VASP.", "The ground state's values with spin–orbit coupling are our DFT code's without it, plus the changes that VASP finds in r²SCAN, since our DFT code can't add it with our PAW files that hold 4f electrons in the core."], "structure": {"cell": {"a": 4.563, "b": 7.005, "c": 15.002}, "sites": [["Nd", "2a", 0, 0, 0], ["Nd", "4j", 0.5, 0, 0.3661], ["Cu", "8l", 0, 0.3182, 0.3325], ["Sn", "4h", 0, 0.1998, 0.5], ["Sn", "4i", 0, 0, 0.2162]], "relaxed_in": "r²SCAN", "starting_structure": "a calculated one from the Materials Project"}, "values": {"filled_shells": {"Nd 5d": {"electrons_per_atom": 2.3, "centre_eV": -2.18, "lower_mark_eV": -6.5, "upper_mark_eV": -0.4}, "Cu 3d": {"electrons_per_atom": 9.7, "centre_eV": -2.93, "lower_mark_eV": -3.6, "upper_mark_eV": -2.1}, "Sn 5s": {"electrons_per_atom": 1.4, "centre_eV": -7.62, "lower_mark_eV": -8.9, "upper_mark_eV": -3.7}, "Sn 5p": {"electrons_per_atom": 3.1, "centre_eV": -2.42, "lower_mark_eV": -4.9, "upper_mark_eV": -0.7}}, "states_at_the_fermi_level_per_eV_per_atom": 0.21, "mean_states_per_eV_per_atom_in_ranges_from_the_fermi_level": {"−1.5 to 0 eV": 0.63, "−0.3 to 0 eV": 0.28, "0 to 0.3 eV": 0.15, "0 to 1.5 eV": 0.28}, "shares_at_the_fermi_level_percent": {"Nd 5d": 45, "Sn 5p": 34, "Cu 3d": 12, "Sn 5s": 2, "the rest": 7}, "states_at_the_fermi_level_per_eV_per_atom_of_its_element": {"Nd 5d": 0.34, "Cu 3d": 0.068, "Sn 5s": 0.011, "Sn 5p": 0.19}}, "ground_state": {"method": "r²SCAN", "program": "our DFT code", "energy_above_hull_meV_per_atom": 0, "magnetic_order_without_4f_moments": "none"}, "notes_on_the_results": {"notes": ["Within 1.5 eV of the Fermi level the density of states, per eV and atom and averaged over about 0.1 eV, is highest (1.05) at −0.95 eV. Within 1.5 eV of the Fermi level it is lowest (0.14) at +0.20 eV."]}, "run_times": {"this_property": ["Our DFT code, r²SCAN single point with density of states (11 atoms, 8×8×8 k-mesh, 15×15×15 k-mesh for the density of states): 65 s on 16 vCPUs (AMD EPYC)."]}}